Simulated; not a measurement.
{"material": "ErAs on InAlP₂(001)", "family": "semiconductors under one contact", "design": {"semiconductor": "InAlP2", "face": "(001)", "contact": "ErAs"}, "name": "ErAs on InAlP₂(001)", "semiconductor": "InAlP2", "semiconductor_face": "(001)", "contact": "ErAs", "contact_structure": "rock salt", "contact_space_group": "Fm-3m", "spin": "none, so any magnetic order is left out", "terminating_element": null, "segregated_element": null, "method": "Periodic cells of alternating semiconductor and contact, each with two interfaces and its own orientation of the contact, which takes the strain. The learned potential PET-MAD chose each cell's endings and arrangement. Our DFT code then relaxed all but the semiconductor's middle in r²SCAN (PAW, 480 eV). A barrier joins r²SCAN's Fermi level to the bulk's HSE06 band edges through the electrostatic potential in that middle, with spin–orbit coupling in the valence edge. It and the interface energy are means of the cell's two interfaces. The interface energy is against the bulk semiconductor and the strained contact, whose strain energy is the learned potential's, at the chemical potentials given, which are in the middle of any range that is left free, and against the pure element for any added atoms. That with no reservoir has each cell at the potentials that favour it least, of those that the two crystals allow with the difference between the two mixed elements held as given. A relaxation has settled once its forces are under 0.12 eV/Å and the next step promises under 0.03 eV, or once they are under 0.35 eV/Å and two steps have gained under 0.03 eV.", "check_against_measurements": {"summary": "The calculated electron barriers were compared with 84 published values, for cleanly laid metals and a few silicides on 16 semiconductors, and their difference between two semiconductors under one contact was 0.42 eV off (root mean square), or 0.38 eV without two partly finished cases. Diamond, SiC, GaN and ZnO were then set aside, as their barriers had been 0.6 to 1.2 eV off in separate checks of changing the contact, and on the other eleven it was 0.30 eV off, against 0.58 eV for predicting none, with barriers that were 0.16 eV too low on average, and nearly 0.4 eV on ZnS, ZnTe and CdTe. The difference between two contacts on one III–V crystal was worse than predicting none, and so was that between two nitrides or other such compounds on Si or Ge. On Ge, counting a later comparison, six of the seven contacts that were calculated under 0.35 eV measure 0.49 to 0.60. The ordered alloys, InAs, GaSb, AlSb, AlP, BP, BAs, BeTe, CdSe, the polar faces of CdS, compound contacts on any of these but Si and Ge, hole barriers, interface energies and the effect of changing the face are unchecked.", "properties": {"electron barrier": {"bar": "missed, with an error in a change of 0.42 eV, against a bar of 0.40 and 1.50 for predicting no change, once two partly finished cases are counted", "least_change_taken_as_resolved": "0.45 eV"}}, "failed": {"a barrier's change between two contacts on one III–V crystal": "an error in a change of 0.22 eV, against a bar of 0.40 and 0.17 for predicting no change", "a barrier's change between two nitrides or other such compounds on Si or Ge": "an error in a change of 0.36 eV, against a bar of 0.40 and 0.26 for predicting no change"}}, "known_limit": "Where our DFT code holds a lanthanide's 4f shell in the core, it uses pslibrary's PAW files with an added f projector. That projector was set by agreement with VASP, so a repeat in VASP isn't wholly independent.", "notes": ["arsenic's chemical potential is against its layers as r²SCAN relaxed them, which lie much further apart than in grey arsenic", "the 4f electrons of Er are held in the core, as for a trivalent atom", "every interface is clean and at 0 K; the search lets the outer 3 to 4 Å of each crystal mix, which for a reactive metal can take up most or all of the contact, as that may be only 11 Å thick", "the search is short and can miss the lowest arrangement, and the barriers have no image lowering or band bending", "the k-mesh is shifted to leave out the zone's centre, so states at a band's very edge aren't sampled; a negative barrier means that the Fermi level lies in the band, and its size is rough", "VASP supplied the band edges' small steps from the k-mesh to the true extrema, and the spin–orbit shift", "the learned potential was given Y in place of Er", "the two mixed elements' chemical potentials differ as the energies of formation of InP and AlP do, or as nearly as the contact allows", "InAlP₂ is an ordered crystal, which stands for the alloy with equal parts"], "caution": "Some of these results are doubtful; see the notes after them.", "electron_barrier_eV": 0.47, "hole_barrier_eV": 1.76, "hse06_band_gap_eV": 2.23, "interface_energy_J_per_m2": -0.22, "interface_energy_with_no_reservoir_J_per_m2": 1.48, "values_are": "means over the cells", "cells_without_a_result": 0, "barrier_standard_error_eV": 0.14, "barrier_standard_error_is": "from the 0.14 eV by which such a contact's cells usually scatter", "chemical_potentials_against_the_elements_eV": {"In": -0.36, "Al": -1.1, "P": -0.36, "Er": -1.8, "As": -1.8}, "cells": [{"contact_face": "(100)", "contact_strains_percent": [-1.2, -1.2], "area_angstrom2": 64.4, "formula": "Al16As13Er20In16P35", "electron_barrier_eV": 0.47, "hole_barrier_eV": 1.76, "interface_energy_J_per_m2": -0.22, "k_mesh": [4, 4, 1], "largest_force_eV_per_angstrom": 0.094, "relaxation_settled": true, "thickest_mixed_layer_angstrom": 0.0, "contact_atoms": 33, "contact_atoms_over_3.6_angstrom_from_the_semiconductors": 17, "structure_from_the_learned_potential": {"lattice_angstrom": [[8.024, 0.0, 0.0], [0.0, 8.024, 0.0], [2.21, -1.98, 36.259]], "species": ["As", "As", "As", "As", "Er", "Er", "Er", "Er", "Er", "Er", "Er", "Er", "P", "P", "P", "As", "In", "In", "In", "In", "P", "P", "P", "P", "Al", "Al", "Al", "Al", "P", "P", "P", "P", "In", "In", "In", "In", "P", "P", "P", "P", "Al", "Al", "Al", "Al", "P", "P", "P", "P", "In", "In", "In", "In", "P", "P", "P", "P", "Al", "Al", "Al", "Al", "P", "P", "P", "P", "In", "In", "In", "In", "P", "P", "P", "P", "Al", "Al", "Al", "Al", "P", "P", "Er", "Er", "P", "P", "Er", "Er", "As", "As", "Er", "Er", "Er", "Er", "As", "As", "Er", "Er", "Er", "Er", "As", "As", "As", "As"], "cartesian_positions_angstrom": [[3.83, 3.955, -15.238], [7.841, 7.966, -15.242], [7.852, 3.954, -15.238], [3.841, 7.966, -15.228], [5.846, 5.957, -15.262], [1.831, 1.944, -15.244], [1.831, 5.963, -15.238], [5.845, 1.951, -15.238], [7.887, 3.927, -12.43], [3.837, 7.978, -12.422], [3.77, 3.924, -12.425], [7.819, 7.975, -12.423], [1.817, 6.017, -12.322], [5.83, 2.003, -12.318], [1.815, 1.885, -12.276], [5.826, 5.892, -12.263], [2.018, 5.448, -9.767], [6.025, 1.44, -9.757], [2.012, 2.577, -9.727], [6.032, 6.616, -9.675], [4.023, 2.0, -8.315], [8.025, 2.026, -8.315], [0.032, 6.011, -8.303], [4.003, 6.034, -8.305], [0.049, 0.01, -6.995], [4.054, 4.017, -6.995], [3.981, 0.008, -6.976], [7.999, 4.017, -6.975], [6.031, -0.002, -5.73], [6.021, 4.012, -5.683], [2.01, 0.004, -5.678], [2.019, 4.01, -5.723], [6.018, 6.018, -4.14], [6.018, 2.006, -4.14], [2.006, 6.018, -4.14], [2.006, 2.006, -4.14], [0.0, 6.018, -2.588], [0.0, 2.006, -2.588], [4.012, 6.018, -2.588], [4.012, 2.006, -2.588], [0.0, 0.0, -1.294], [8.024, 4.012, -1.294], [4.012, 8.024, -1.294], [4.012, 4.012, -1.294], [6.018, 0.0, 0.0], [6.018, 4.012, 0.0], [2.006, 0.0, 0.0], [2.006, 4.012, 0.0], [6.018, 6.018, 1.552], [6.018, 2.006, 1.552], [2.006, 6.018, 1.552], [2.006, 2.006, 1.552], [0.0, 6.018, 3.104], [0.0, 2.006, 3.104], [4.012, 6.018, 3.104], [4.012, 2.006, 3.104], [0.0, 0.0, 4.398], [8.024, 4.012, 4.398], [4.012, 8.024, 4.398], [4.012, 4.012, 4.398], [6.017, -0.007, 5.698], [6.016, 4.005, 5.698], [2.007, -0.006, 5.718], [2.007, 4.006, 5.718], [6.011, 6.011, 7.236], [6.011, 2.0, 7.235], [2.005, 6.013, 7.264], [2.005, 2.002, 7.264], [0.0, 6.002, 8.853], [0.0, 1.99, 8.853], [4.003, 1.991, 8.866], [4.003, 6.003, 8.866], [7.362, 3.996, 9.986], [7.362, 8.008, 9.987], [4.682, 3.997, 9.994], [4.682, 8.008, 9.994], [0.045, 3.983, 12.291], [0.045, 7.995, 12.292], [2.029, 5.988, 12.302], [2.029, 1.976, 12.303], [4.009, 7.995, 12.302], [4.009, 3.984, 12.302], [6.04, 5.99, 12.394], [6.04, 1.978, 12.394], [2.029, 5.991, 15.147], [2.029, 1.979, 15.148], [0.024, 3.984, 15.174], [0.024, 7.996, 15.177], [4.036, 7.995, 15.18], [4.036, 3.984, 15.181], [6.041, 5.991, 15.202], [6.041, 1.979, 15.201], [2.032, 5.987, 18.086], [2.035, 1.974, 18.086], [6.046, 5.987, 18.108], [6.043, 1.974, 18.106], [0.027, 7.995, 18.103], [0.027, 3.981, 18.097], [4.037, 7.992, 18.104], [4.037, 3.983, 18.104]]}, "structure_relaxed_in_r2scan": {"lattice_angstrom": [[8.024, 0.0, 0.0], [0.0, 8.024, 0.0], [2.227, -1.98, 36.132]], "species": ["As", "As", "As", "As", "Er", "Er", "Er", "Er", "Er", "Er", "Er", "Er", "P", "P", "P", "As", "In", "In", "In", "In", "P", "P", "P", "P", "Al", "Al", "Al", "Al", "P", "P", "P", "P", "In", "In", "In", "In", "P", "P", "P", "P", "Al", "Al", "Al", "Al", "P", "P", "P", "P", "In", "In", "In", "In", "P", "P", "P", "P", "Al", "Al", "Al", "Al", "P", "P", "P", "P", "In", "In", "In", "In", "P", "P", "P", "P", "Al", "Al", "Al", "Al", "P", "P", "Er", "Er", "P", "P", "Er", "Er", "As", "As", "Er", "Er", "Er", "Er", "As", "As", "Er", "Er", "Er", "Er", "As", "As", "As", "As"], "cartesian_positions_angstrom": [[3.809, 3.96, -15.197], [7.823, 7.972, -15.204], [7.832, 3.96, -15.202], [3.82, 7.972, -15.195], [5.826, 5.961, -15.259], [1.809, 1.948, -15.24], [1.81, 5.971, -15.234], [5.826, 1.958, -15.232], [7.844, 3.93, -12.471], [3.792, 7.986, -12.465], [3.735, 3.931, -12.453], [7.786, 7.986, -12.458], [1.772, 6.021, -12.305], [5.784, 2.003, -12.3], [1.775, 1.895, -12.282], [5.786, 5.898, -12.266], [2.033, 5.428, -9.785], [6.042, 1.424, -9.774], [2.031, 2.577, -9.763], [6.048, 6.61, -9.704], [4.037, 1.992, -8.313], [8.043, 2.028, -8.315], [0.045, 6.003, -8.301], [4.017, 6.036, -8.302], [0.056, 0.006, -7.017], [4.06, 4.012, -7.015], [3.989, 0.005, -6.991], [8.008, 4.013, -6.99], [6.037, -0.0, -5.722], [6.025, 4.012, -5.681], [2.013, 0.003, -5.675], [2.025, 4.01, -5.715], [6.018, 6.018, -4.14], [6.018, 2.006, -4.14], [2.006, 6.018, -4.14], [2.006, 2.006, -4.14], [0.0, 6.018, -2.588], [0.0, 2.006, -2.588], [4.012, 6.018, -2.588], [4.012, 2.006, -2.588], [0.0, 0.0, -1.294], [8.024, 4.012, -1.294], [4.012, 8.024, -1.294], [4.012, 4.012, -1.294], [6.018, 0.0, 0.0], [6.018, 4.012, 0.0], [2.006, 0.0, 0.0], [2.006, 4.012, 0.0], [6.018, 6.018, 1.552], [6.018, 2.006, 1.552], [2.006, 6.018, 1.552], [2.006, 2.006, 1.552], [0.0, 6.018, 3.104], [0.0, 2.006, 3.104], [4.012, 6.018, 3.104], [4.012, 2.006, 3.104], [0.0, 0.0, 4.398], [8.024, 4.012, 4.398], [4.012, 8.024, 4.398], [4.012, 4.012, 4.398], [6.017, -0.006, 5.696], [6.017, 4.006, 5.696], [2.006, -0.004, 5.714], [2.006, 4.008, 5.714], [6.017, 6.011, 7.246], [6.018, 1.999, 7.246], [2.01, 6.013, 7.278], [2.011, 2.001, 7.278], [-0.001, 6.006, 8.859], [0.0, 1.994, 8.859], [4.016, 1.994, 8.865], [4.016, 6.006, 8.866], [7.368, 3.999, 10.02], [7.368, 8.011, 10.021], [4.684, 3.999, 10.025], [4.684, 8.011, 10.025], [0.058, 3.991, 12.304], [0.058, 8.003, 12.305], [2.031, 5.997, 12.385], [2.03, 1.985, 12.385], [3.997, 8.003, 12.314], [3.997, 3.991, 12.314], [6.04, 5.997, 12.424], [6.04, 1.985, 12.425], [2.03, 5.995, 15.146], [2.031, 1.983, 15.146], [0.026, 3.987, 15.201], [0.026, 8.003, 15.206], [4.034, 7.999, 15.205], [4.034, 3.991, 15.206], [6.044, 5.995, 15.168], [6.043, 1.983, 15.168], [2.029, 5.993, 18.045], [2.031, 1.979, 18.041], [6.041, 5.993, 18.058], [6.038, 1.979, 18.061], [0.021, 7.996, 18.055], [0.021, 3.986, 18.047], [4.034, 7.998, 18.054], [4.034, 3.985, 18.055]]}}], "notes_on_the_results": {"notes": ["in cell 1 the two interfaces together are rich in the semiconductor's anions, as the search could choose among a face's endings and add atoms; a real contact with fewer to draw on could have another barrier", "a negative interface energy may mean that the two crystals gain by reacting, or may come from where a free chemical potential was put in its range. The barrier is that of the arrangements found, and another search could give a different one", "the search could add or remove atoms at the chemical potentials given, as if from a reservoir, and the interface energy includes what that gained; had the two crystals been their only source, with pure elements left over or the alloy's proportions shifted, the same cells would give 1.48 J/m², or less if those elements reacted in turn", "along (001) this ordered alloy is a stack of pure planes, and the search tried only three of each face's four endings, so which parent compound's layer meets the contact, and a surplus of up to a plane, may come from that limit or from only a slight preference"]}, "run_times": ["structure search with the learned potential PET-MAD, 2 runs (100 to 127 atoms): 721 to 864 s each on 16 vCPUs (AMD EPYC).", "r²SCAN relaxation in our DFT code (100 atoms): 62 s on 16 vCPUs (AMD EPYC).", "r²SCAN single point in our DFT code (100 atoms): 258 s on 16 vCPUs (AMD EPYC)."]}